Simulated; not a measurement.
{"formula": "NaHSO4", "space_group": "P2_1/c", "property": "lattice thermal conductivity", "of": {"temperature_K": 300}, "method": {"name": "the phonons' Boltzmann equation with three-phonon, four-phonon and isotope scattering, and wave-like tunnelling between branches, on forces from r²SCAN", "program": "The DFT code, phono3py 4.13 and FourPhonon 1.3, with our own scripts for the force constants", "known_error": "In our tests near 300 K, some in PBEsol, crystals that were too anharmonic for this method or had imaginary modes came out at 0.3 to 4 times the measured value."}, "notes": ["The crystal is taken as perfectly ordered, and any mixing of its elements on one kind of site, as in a solid solution, would usually lower the conductivity, and greatly if their masses differ widely.", "An element's sites are numbered in the order in which the structure lists them.", "Wavevectors q are in the reciprocal axes of the conventional cell.", "The remaining notes are on the crystal's structure and ground state.", "The gap in r²SCAN is typically 20 to 30% too narrow, by our tests."], "caution": "Some of these results are doubtful; see the notes after them.", "structure": {"cell": {"a": 5.128, "b": 7.522, "c": 9.292, "beta": 113.06}, "sites": [["Na", "4e", 0.0132, 0.0059, 0.2968], ["H", "4e", 0.3885, 0.542, 0.6256], ["S", "4e", 0.4038, 0.2244, 0.0628], ["O", "4e", 0.2291, 0.1237, 0.5607], ["O", "4e", 0.2831, 0.067, 0.1323], ["O", "4e", 0.2983, 0.7447, 0.3349], ["O", "4e", 0.3641, 0.1698, 0.9038]], "relaxed_in": "r²SCAN", "starting_structure": "a calculated one from the Materials Project"}, "values": {"conductivity_W_per_m_K": null}, "ground_state": {"method": "r²SCAN", "program": "dft", "energy_above_hull_meV_per_atom": 0, "magnetic_order": "none"}, "notes_on_the_results": {"notes": ["The conductivity isn't settled, since the calculation gives its phonons a mean width of 8.8% of their frequencies, which is too wide for the method, whose limit is 8%. That width may be the method's error, since the crystal has stiff bonds, with phonons up to 3231 cm⁻¹, and where such bonds swing, as in a molecular ion, this method can overstate four-phonon scattering. Without four-phonon scattering, whose calculated rates are unsure once they are so high, the mean width would be 3.3%. The fitted force constants give no imaginary phonon.", "The solution itself came to 1.05 W/(m K), as a mean over directions. That and the figures below may be far off, and count as no values. In our tests, crystals that were too anharmonic mostly came out at 0.4 to 0.9 times their measured conductivities, but CuI at 4 times. The force constants were fitted to the forces in 70 randomly displaced supercells, with Born charges found by perturbation theory with r²SCAN.", "By direction, the solution came to 1.11 W/(m K) along a, 1.14 along b and 0.98 along c, and its principal values are 0.89, 1.13 and 1.14. The lowest lies 14° from the normal to a and b.", "The heat capacity is 2.13 MJ/(m³ K). In displacements as large as classical thermal motion's, the cubic forces are 15% of the harmonic ones. The strongest bonds set that figure, which says little of a loosely held atom. Over all the modes, most of which carry little heat, the phonons' widths are on average 8.8% of their frequencies, and would be 3.3% without four-phonon scattering. Four-phonon collisions make 32% of the scattering of those that carry the heat.", "Half of the heat is carried by phonons below 47 cm⁻¹, and nine tenths below 152, in a spectrum that reaches 3231 and whose widest gap runs from 1381 to 3141. Half is carried by free paths of over 5.8 nm, in modes that hold 0.92% of the heat capacity. Half is carried by phonons that are faster than 2.3 km/s, and half by those that live longer than 2.1 ps. These medians follow whichever modes still carry the heat, so more scattering can raise them.", "By frequency, in steps of 20 cm⁻¹ from zero, the shares of the heat are 3, 38, 24, 14, 4, 2, 2, 2, 3 and 2%, with 5% above 200. By branch, counted from the lowest at each wavevector, the first 6 carry 28, 21, 25, 5, 1 and 2%, and the other 78 together 19%.", "These are the 8 modes with the largest shares of the heat on this mesh of 225 wavevectors, each with its number of equivalent wavevectors, its frequency, speed and lifetime, and their joint share: branch 3 at q = (1/9, 0, 0), ×2, 36 cm⁻¹, 4.5 km/s, 7.4 ps, 4.9%; branch 3 at q = (1/9, 0, −1/5), ×2, 38 cm⁻¹, 4.3 km/s, 5.3 ps, 3.2%; branch 3 at q = (0, 0, 1/5), ×2, 35 cm⁻¹, 4.4 km/s, 4.6 ps, 2.8%; branch 3 at q = (0, 1/5, 0), ×2, 35 cm⁻¹, 3.7 km/s, 4.7 ps, 2.7%; branch 1 at q = (1/9, 1/5, 0), ×4, 24 cm⁻¹, 2.1 km/s, 8.7 ps, 2.5%; branch 1 at q = (1/9, 0, −1/5), ×2, 21 cm⁻¹, 2.4 km/s, 9.6 ps, 1.9%; branch 1 at q = (0, 0, 1/5), ×2, 19 cm⁻¹, 2.5 km/s, 9.5 ps, 1.9%; branch 3 at q = (1/9, 1/5, −1/5), ×4, 55 cm⁻¹, 3.8 km/s, 1.9 ps, 1.7%. The modes nearest Γ also stand for the longer waves that the mesh misses, so their shares, and those of the lowest frequencies, depend on the mesh. The four-phonon rates are sampled at random, so the lifetime and share of a mode that is scattered mostly that way can be far off.", "It would be 35% higher without four-phonon scattering, the same with one isotope of each element, and the same by relaxation times. Tunnelling between modes gives 46% of it, or 0.48 W/(m K), which is left out of the shares of the heat above. Our own correction for the longest sound waves, which phono3py's mesh samples poorly, gives 9% of the conductivity. In grains of 100 nm, whose walls scatter every phonon, it is 1.00 W/(m K), or 95% as much. That includes 0.48 W/(m K) of tunnelling, which was calculated again with the walls' scattering added to the modes' widths. Of the heat in those grains, tunnelling aside, half is carried below 51 cm⁻¹ and nine tenths below 160, and the lowest three branches carry 71%. With tunnelling, the conductivity within such a grain is 1.05 W/(m K) along a, 1.10 along b and 0.92 along c. Tunnelling isn't calculated again for the mean values without four-phonon scattering and with one isotope of each element, but is held at 0.48 W/(m K).", "By the fitted force constants, the lowest optical mode at Γ is 67 cm⁻¹, with 68% of its kinetic energy on O (27% on O1 and 27% on O3) and 22% on S; and the lowest mode of the waves that double the cell, at q = (0, 0, 1/2), is 45 cm⁻¹, with 57% of its kinetic energy on O (16% on O1 and 16% on O3), 26% on S and 17% on Na. A mode can be low because its atoms are heavy, so these shares needn't show which atom is held most loosely.", "At 300 K its phonons are strongly damped. Heat then also shifts their frequencies, which is left out, and can change the value by a third or more. The widths and the four-phonon share may be too high, and the conductivity too low, since the crystal has stiff bonds, with phonons up to 3231 cm⁻¹, and where such bonds swing, as in a molecular ion, this method can overstate four-phonon scattering. Hydrogen's zero-point motion is large, and its effect on the force constants is left out. In our test, r²SCAN gave LiH 1.5 times its measured conductivity, and NaH 3 times a pressed pellet's.", "A separate calculation of its harmonic spectrum, by frozen waves, found no imaginary mode at its own wavevectors."]}, "run_times": {"this_property": ["Drawing of randomly displaced supercells: 3 s on 4 vCPUs (AMD EPYC).", "r²SCAN single point, 74 runs: from 5 s (140 atoms, 2 k-points) to 21 s (140 atoms, 6 k-points) on 16 vCPUs (AMD EPYC), summing to 14 min.", "r²SCAN DFPT permittivity and Born charges with their ground state (28 atoms, 36 k-points, further k-points of its own for the field's response): 14 s on 16 vCPUs (AMD EPYC).", "phono3py and FourPhonon, phonon Boltzmann transport with three-phonon scattering and randomly sampled four-phonon processes, after a fit of force constants to given forces (28 atoms, 225 three-phonon q-points): 16 min on 16 vCPUs (AMD EPYC).", "Together these used 8.1 vCPU-hours."]}}